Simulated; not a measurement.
{"formula": "LiFeAs2O7", "space_group": "C2", "property": "band gap and magnetic moments under pressure", "method": {"name": "r²SCAN+U (U = 2.5 eV on Fe), from cells of slightly less and more volume with the shape and atoms relaxed, at 0 K", "program": "dft", "known_error": "In our tests of r²SCAN on nine mostly stiff crystals without moments, the gap's dE/d ln V was on average 1.0 eV from the measured one and its dE/dP 7 meV per GPa, though a soft crystal's error per GPa can be many times that, and those tests say nothing of a magnet's slopes."}, "notes": ["The remaining notes are on the crystal's structure and ground state.", "In our tests on oxides, the gap in r²SCAN with a U missed measured ones by 0.5 eV on average, and was about as often too wide as too narrow.", "r²SCAN+U can choose the wrong magnetic order, or give one to a crystal that really has none."], "caution": "Some of these results are doubtful; see the notes after them.", "structure": {"cell": {"a": 6.698, "b": 8.316, "c": 4.759, "beta": 104.14}, "sites": [["Li", "2a", 0, 0, 0], ["Fe", "2a", 0, 0.6231, 0], ["As", "4c", 0.2164, 0.2864, 0.4078], ["O", "2b", 0, 0.2065, 0.5], ["O", "4c", 0.1073, 0.8063, 0.2759], ["O", "4c", 0.169, 0.4666, 0.2564], ["O", "4c", 0.251, 0.6429, 0.8251]], "relaxed_in": "r²SCAN+U (U = 2.5 eV on Fe)", "starting_structure": "a calculated one from the Materials Project"}, "values": {"gap_slope_with_pressure_meV_per_GPa": null, "gap_slope_with_log_volume_eV": null, "least_direct_gap_slope_with_log_volume_eV": null, "log_moment_slope_with_log_volume": 0.01, "hydrostatic_bulk_modulus_GPa": 110}, "ground_state": {"method": "r²SCAN+U", "program": "dft", "energy_above_hull_meV_per_atom": 0, "band_gap_eV": 3.17, "magnetic_order": "antiferromagnetic"}, "notes_on_the_results": {"notes": ["With 2% less and more volume (steps of 0.02 in ln V), and the shape and atoms relaxed, in the same magnetic order, the pressure changes by +2.30 and −2.11 GPa, which is a bulk modulus of 110 GPa. Each 1% of volume changes a by 0.43%, b by 0.38% and c by 0.20%, and the angles too.", "The r²SCAN+U gap changes by +46 meV when squeezed and by −59 meV when stretched. Those make no single slope. The squeezed side alone gives a dE/d ln V of −2.32 eV and the stretched side −2.94, and neither counts as a result.", "The least direct gap changes by +44 meV when squeezed and by −58 meV when stretched. Those make no single slope. The squeezed side alone gives a dE/d ln V of −2.19 eV and the stretched side −2.92, and neither counts as a result.", "The integral of the spin density's size, which is 0.45 μB per atom, changes by −0.02% when squeezed and by +0.02% when stretched, so d ln m/d ln V is 0.01.", "Its elastic constants didn't settle whether the structure is mechanically stable, and these results are for it with its symmetry kept."]}, "run_times": {"this_property": ["r²SCAN+U relaxation in a fixed cell, 7 runs (22 atoms, 144 k-points, spin-polarised): from 37 s (2 steps) to 67 s (7 steps) on 16 vCPUs (AMD EPYC), summing to 6.5 min.", "r²SCAN+U single point with band energies, 3 runs (22 atoms, 144 k-points, spin-polarised): from 36 s (bands at 56 k-points) to 53 s (bands at 55 k-points) on 16 vCPUs (AMD EPYC), summing to 2.2 min.", "Together these used 2.3 vCPU-hours."]}}